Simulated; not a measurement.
{"formula": "Sr5Al5Sn", "space_group": "P-6m2", "property": "electric field gradients and quadrupole couplings", "method": {"name": "r²SCAN", "program": "dft", "known_error": "In our tests on 74 crystals, 83 quadrupole couplings of various elements lay typically 10% from the measured ones, and within 25% four times in five, though small ones can be far off."}, "notes": ["The gradients are for atoms at rest. Vzz is the tensor's principal value of largest size. A coupling is the size of eQVzz/h, for the isotope's tabulated quadrupole moment Q (Stone, IAEA, INDC(NDS)-0833, 2021). A site's number counts its element's sites in the structure's order.", "Spin–orbit coupling is left out, which can move the gradients at and beside Sn. In our tests it moved some heavy elements' by next to nothing, and Bi's in Bi₂Se₃ by over half."], "caution": "Some of these results are doubtful; see the notes after them.", "structure": {"cell": {"a": 5.82, "c": 10.836}, "sites": [["Sr", "1a", 0, 0, 0], ["Sr", "2h", "1/3", "2/3", 0.3265], ["Sr", "2i", "2/3", "1/3", 0.1946], ["Al", "2g", 0, 0, 0.3087], ["Al", "3k", 0.8274, 0.1726, 0.5], ["Sn", "1c", "1/3", "2/3", 0]], "relaxed_in": "r²SCAN", "starting_structure": "a calculated one, made by putting other elements into a structure from the Materials Project or the Crystallography Open Database and relaxing it with the learned potential PET-OMat"}, "values": {"sites": {"Sr1": {"Vzz_1e21_V_per_m2": -2.78, "asymmetry": 0.0, "isotope": "87Sr", "quadrupole_coupling_size_MHz": 20.5, "highest_NQR_line_MHz": 3.41}, "Sr2": {"Vzz_1e21_V_per_m2": null}, "Sr3": {"Vzz_1e21_V_per_m2": -0.62, "asymmetry": 0.0, "isotope": "87Sr", "quadrupole_coupling_size_MHz": 4.57, "highest_NQR_line_MHz": 0.762}, "Al1": {"Vzz_1e21_V_per_m2": -1.13, "asymmetry": 0.0, "Vzz_axis": "along c", "isotope": "27Al", "quadrupole_coupling_size_MHz": 4.0, "highest_NQR_line_MHz": 1.2}, "Al2": {"Vzz_1e21_V_per_m2": -0.79, "asymmetry": 0.76, "Vzz_axis": "along c", "isotope": "27Al", "quadrupole_coupling_size_MHz": 2.81, "highest_NQR_line_MHz": 0.773}, "Sn": {"Vzz_1e21_V_per_m2": 3.1, "asymmetry": 0.0}}}, "ground_state": {"method": "r²SCAN", "program": "dft", "energy_above_hull_meV_per_atom": 2, "magnetic_order": "none"}, "notes_on_the_results": {"notes": ["In 10²¹ V/m², Vzz comes out as +0.19 (asymmetry 0.00) at Sr2. That isn't given as a value, since it changes much with the k-points.", "At Al1, a coarser mesh of k-points changes the gradient by 5%.", "At Al2, a coarser mesh of k-points changes the gradient by 6%.", "By Löwdin's projections, Al1's p orbital along the axis of Vzz holds 0.82 electrons, and the two across it 0.76 each on average; Al2's p orbital along the axis of Vzz holds 0.78 electrons, and the two across it 0.72 each on average. These counts move charge from anions to cations, so they compare only between sites with like neighbours, and to about 0.03 electron. In our tests an imbalance of under 0.2 electron followed the gradient poorly.", "At Sr1, Sr3 and Sn, a coarser mesh of k-points may change the gradient by up to a quarter, or by 0.04 × 10²¹ V/m² where it is small."]}, "run_times": {"this_property": ["r²SCAN single point with electric field gradients (11 atoms, 726 k-points): 9 s on 16 vCPUs (AMD EPYC).", "r²SCAN single point with electric field gradients (11 atoms, 405 k-points): 19 s on 4 vCPUs (AMD EPYC).", "r²SCAN single point (11 atoms, 405 k-points): 31 s on 4 vCPUs (AMD EPYC).", "Together these used 5.7 vCPU-minutes."]}}